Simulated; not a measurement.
{"formula": "La8Ni2Ir", "space_group": "C2/m", "property": "magnetic ground state among collinear orders", "method": {"name": "r²SCAN", "program": "dft", "known_error": "On metals with no moment on V to Ni or in an f shell in our tests, it told rightly whether a magnet has a net moment or is an antiferromagnet in 4 of 7, gave moments to 7 of 18 that have no magnetic order, and made weak magnets' moments several times too large. Its competing phases and elements may have used any of our builds. Put on one zero, their energies agreed within 0.13 meV per atom in nine of ten, but about one magnetic run in fifty ended in another state."}, "notes": ["The moments are spins alone, and a site's is that within a sphere whose radius is about 0.4 of its atom's shortest bond.", "A label such as La1 counts that element's sites, in the structure's order.", "The values with spin–orbit coupling rest on a further run, with no atom moved and the spins started along c. All the others leave it out.", "The polarisation is averaged over about 0.1 eV."], "caution": "Some of these results are doubtful; see the notes after them.", "values": {"magnetic_order": "ferromagnetic", "kind_of_order_is_decided_in_this_method": false, "net_moment_μB_per_formula_unit": 0.92, "magnetisation_T": 0.03, "site_moments_μB": {"La1": 0.04, "La2": 0.05, "La3": -0.04, "La4": 0.06}, "spin_polarisation_at_fermi_level_percent": 5, "with_spin_orbit": {"net_spin_moment_μB_per_formula_unit": 0.88}, "without_it_on_the_same_k_points": {"net_spin_moment_μB_per_formula_unit": 0.93}, "list_of_orders": [{"order": "parallel spins", "energy_meV_per_magnetic_atom": 0}, {"order": "no moments", "energy_meV_per_magnetic_atom": 5.5}]}, "structure": {"cell": {"a": 19.314, "b": 3.963, "c": 9.216, "beta": 93.89}, "sites": [["La", "4i", 0.1009, 0, 0.547], ["La", "4i", 0.1535, 0, 0.962], ["La", "4i", 0.273, 0, 0.6701], ["La", "4i", 0.4866, 0, 0.7885], ["Ni", "4i", 0.3313, 0, 0.2695], ["Ir", "2a", 0, 0, 0]], "relaxed_in": "r²SCAN", "starting_structure": "a calculated one from the Alexandria database"}, "ground_state": {"method": "r²SCAN", "program": "dft", "energy_above_hull_meV_per_atom": 42}, "notes_on_the_results": {"notes": ["By their coarse meshes of k-points, the list's energies can be several meV off.", "The magnetic order is undecided, since the lowest states are too close to rank with confidence. One of them has no moments, and the values are for another. DFT often gives a metal weak moments that the real one lacks, so this one's may not be real.", "No state is clearly lower than this one, of those found from 11 collinear starts. The list's distances and energies, per La, are from rougher runs with fewer k-points, on the structure relaxed from parallel spins. With the two compared states relaxed and with the full k-points, the best other state lies 1.3 meV per La higher. One rougher run, whose opposed spins are slight within the atomic spheres, ended 3.6 meV per La above parallel spins, and isn't counted among the other states."]}}